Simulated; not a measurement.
{"formula": "La5Ir2Ag2", "space_group": "Cmce", "property": "Bader charges", "method": {"name": "r²SCAN, with Bader's analysis of the density", "program": "our DFT code", "known_error": "In our tests on over 100 crystals, our DFT code's and VASP's mean charges of an element differed by 0.01 e in the median, and by about 0.3 e at most, in perchlorates, where our DFT code's match a calculation with all the electrons."}, "notes": ["Sites are numbered by element in the order of the structure's list, and are given only where an element's atoms differ by 0.05 e or more.", "A Bader charge is not an oxidation state: in a salt it's usually smaller, and in an alloy it also counts how the atoms share the space.", "Our own script averages the atoms' charges, and gives any maximum of the density on a bond between two like atoms of a non-metal or metalloid to those atoms.", "Electrons between the atoms, as in an electride, count as an atom's unless the density has a maximum there.", "The values leave out spin–orbit coupling."], "structure": {"cell": {"a": 15.867, "b": 7.879, "c": 8.047}, "sites": [["La", "4a", 0, 0, 0], ["La", "16g", 0.1228, 0.1681, 0.3304], ["Ir", "8f", 0, 0.1367, 0.6336], ["Ag", "8d", 0.2118, 0, 0]], "relaxed_in": "r²SCAN", "starting_structure": "a calculated one from the Alexandria database"}, "values": {"mean_charges_e": {"La": 1.28, "Ir": -1.93, "Ag": -1.27}, "charges_of_unlike_sites_e": {"La1": 1.13, "La2": 1.32}, "mean_basin_volumes_Å3": {"La": 24.2, "Ir": 29.8, "Ag": 35.3}}, "ground_state": {"method": "r²SCAN", "program": "our DFT code", "energy_above_hull_meV_per_atom": 45, "magnetic_order": "none"}, "run_times": {"this_property": ["Our DFT code, r²SCAN single point with Bader charges (18 atoms, 200 k-points): 22 s on 16 vCPUs (AMD EPYC)."]}}